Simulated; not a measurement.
{"series": "AlN with n Mg on cation sites and n Hf on cation sites, in a cell of 48 formula units, as a film at -3% strain", "what_changes": "the number n", "about": "These values are gathered from the members' own records, and the series may have further members that aren't given here. A pair of members is compared in the methods that have both. The methods disagree on it if two put it in opposite orders, each by more than any stated margin, and it's otherwise too close to tell if one is within that margin. Signs are counted likewise. A percentage is null where the mean size is within the margin. Agreement between methods doesn't show that they're right.", "quantities": [{"quantity": "the wurtzite phase's gap, in eV", "methods_and_checks": ["DFT, from structures that the learned potential PET-MAD proposed. Each semilocal functional has its own relaxations, and any other method is a single point on those of r²SCAN+rVV10. A film is a bulk cell, strained from its own composition's stress-free wurtzite phase. The gap counts a defect's level. The nearest checks against measurements follow. The HSE06 gap, against AlScN, AlBN, AlYN and ZnMgO films: 12% off on 13 values (mark 10%); the changes are 39% off; 7 of 8 go the right way. This missed our marks."], "members": [{"member": "n = 0 (Al48N48)", "r²SCAN+rVV10": 5.31, "r²SCAN": 5.32, "PBEsol": 4.49, "LDA": 4.72, "HSE06": 6.08, "G₀W₀@r²SCAN": 6.89}, {"member": "n = 4 (Al40Mg4Hf4N48)", "r²SCAN+rVV10": 3.16, "r²SCAN": 3.19, "PBEsol": 2.71, "LDA": 2.71, "HSE06": 3.95}, {"member": "n = 8 (Al32Mg8Hf8N48)", "r²SCAN+rVV10": 2.53, "r²SCAN": 2.55, "PBEsol": 2.12, "LDA": 2.11, "HSE06": 3.29}], "agreement": {"margin": 0.03, "all methods": {"on_each_member's_sign": {"agree": 3, "disagree": 0}, "on_each_pair's_order": {"agree": 3, "disagree": 0}}, "r²SCAN against r²SCAN+rVV10": {"on_each_member's_sign": {"agree": 3, "disagree": 0}, "on_each_pair's_order": {"agree": 3, "disagree": 0}, "mean_difference": 0.02, "mean_absolute_difference_as_percent_of_the_mean_size": 0.5, "mean_absolute_difference_in_changes_between_members_as_percent_of_their_mean_size": 0.7}, "PBEsol against r²SCAN+rVV10": {"on_each_member's_sign": {"agree": 3, "disagree": 0}, "on_each_pair's_order": {"agree": 3, "disagree": 0}, "mean_difference": -0.56, "mean_absolute_difference_as_percent_of_the_mean_size": 15.3, "mean_absolute_difference_in_changes_between_members_as_percent_of_their_mean_size": 14.7}, "LDA against r²SCAN+rVV10": {"on_each_member's_sign": {"agree": 3, "disagree": 0}, "on_each_pair's_order": {"agree": 3, "disagree": 0}, "mean_difference": -0.487, "mean_absolute_difference_as_percent_of_the_mean_size": 13.3, "mean_absolute_difference_in_changes_between_members_as_percent_of_their_mean_size": 6.1}, "HSE06 against r²SCAN+rVV10": {"on_each_member's_sign": {"agree": 3, "disagree": 0}, "on_each_pair's_order": {"agree": 3, "disagree": 0}, "mean_difference": 0.773, "mean_absolute_difference_as_percent_of_the_mean_size": 21.1, "mean_absolute_difference_in_changes_between_members_as_percent_of_their_mean_size": 1.1}}}, {"quantity": "the barrier to uniform reversal by the layered hexagonal structure, in meV per formula unit", "methods_and_checks": ["DFT, from structures that the learned potential PET-MAD proposed. Each semilocal functional has its own relaxations, and any other method is a single point on those of r²SCAN+rVV10. A film is a bulk cell, strained from its own composition's stress-free wurtzite phase. A barrier is its top over the starting state, so it leaves out the larger climb from any lower structure on the way. Barriers have no measured values. The nearest checks against measurements follow, for r²SCAN+rVV10. The steepest slope of a uniform reversal's energy against its polarisation, in stress-free cells, against alloy films' coercive fields: 4.0 times as large on 9 values (mark 50%). This missed our marks. In clamped AlScN it's 6 times. Films switch by nuclei and moving walls. That slope's relative changes, against those of coercive fields: the changes are 39% off; 12 of 14 go the right way. This met our marks."], "members": [{"member": "n = 0 (Al48N48)", "r²SCAN+rVV10": 707.7, "r²SCAN": 707.1, "PBEsol": 664.0, "LDA": 685.1, "HSE06": 700.5, "RPA@r²SCAN": 699.9}, {"member": "n = 4 (Al40Mg4Hf4N48)", "r²SCAN+rVV10": 562.4, "r²SCAN": 561.9, "PBEsol": 525.3, "LDA": 539.7, "HSE06": 557.1}, {"member": "n = 8 (Al32Mg8Hf8N48)", "r²SCAN+rVV10": 484.6, "r²SCAN": 488.0, "PBEsol": 447.2, "LDA": 454.1, "HSE06": 482.6}], "agreement": {"margin": 2.0, "all methods": {"on_each_member's_sign": {"agree": 3, "disagree": 0}, "on_each_pair's_order": {"agree": 3, "disagree": 0}}, "r²SCAN against r²SCAN+rVV10": {"on_each_member's_sign": {"agree": 3, "disagree": 0}, "on_each_pair's_order": {"agree": 3, "disagree": 0}, "mean_difference": 0.767, "mean_absolute_difference_as_percent_of_the_mean_size": 0.3, "mean_absolute_difference_in_changes_between_members_as_percent_of_their_mean_size": 1.8}, "PBEsol against r²SCAN+rVV10": {"on_each_member's_sign": {"agree": 3, "disagree": 0}, "on_each_pair's_order": {"agree": 3, "disagree": 0}, "mean_difference": -39.4, "mean_absolute_difference_as_percent_of_the_mean_size": 6.7, "mean_absolute_difference_in_changes_between_members_as_percent_of_their_mean_size": 3.0}, "LDA against r²SCAN+rVV10": {"on_each_member's_sign": {"agree": 3, "disagree": 0}, "on_each_pair's_order": {"agree": 3, "disagree": 0}, "mean_difference": -25.3, "mean_absolute_difference_as_percent_of_the_mean_size": 4.3, "mean_absolute_difference_in_changes_between_members_as_percent_of_their_mean_size": 3.5}, "HSE06 against r²SCAN+rVV10": {"on_each_member's_sign": {"agree": 3, "disagree": 0}, "on_each_pair's_order": {"agree": 3, "disagree": 0}, "mean_difference": -4.83, "mean_absolute_difference_as_percent_of_the_mean_size": 0.8, "mean_absolute_difference_in_changes_between_members_as_percent_of_their_mean_size": 2.3}}}, {"quantity": "the barrier on the lowest free path found, in meV per formula unit", "methods_and_checks": ["DFT, from structures that the learned potential PET-MAD proposed. Each semilocal functional has its own relaxations, and any other method is a single point on those of r²SCAN+rVV10. A film is a bulk cell, strained from its own composition's stress-free wurtzite phase. A barrier is its top over the starting state, so it leaves out the larger climb from any lower structure on the way. On a free path the rows of atoms needn't reverse in step, so its barrier depends on the cell's size. The main method is r²SCAN+rVV10. The other methods have only the saddle that is highest in the main one. Barriers have no measured values. The nearest checks against measurements follow, for r²SCAN+rVV10. The steepest slope of a uniform reversal's energy against its polarisation, in stress-free cells, against alloy films' coercive fields: 4.0 times as large on 9 values (mark 50%). This missed our marks. In clamped AlScN it's 6 times. Films switch by nuclei and moving walls. That slope's relative changes, against those of coercive fields: the changes are 39% off; 12 of 14 go the right way. This met our marks."], "members": [{"member": "n = 0 (Al48N48)", "r²SCAN+rVV10": 110.5, "r²SCAN": 105.8, "PBEsol": 108.6, "LDA": 113.0, "HSE06": 106.9}, {"member": "n = 4 (Al40Mg4Hf4N48)", "r²SCAN+rVV10": 93.7, "r²SCAN": 89.1, "PBEsol": 92.1, "LDA": 96.0, "HSE06": 89.6}, {"member": "n = 8 (Al32Mg8Hf8N48)", "r²SCAN+rVV10": 68.3, "r²SCAN": 66.3, "PBEsol": 66.1, "LDA": 67.6, "HSE06": 66.2}], "agreement": {"margin": 2.0, "all methods": {"on_each_member's_sign": {"agree": 3, "disagree": 0}, "on_each_pair's_order": {"agree": 3, "disagree": 0}}, "r²SCAN against r²SCAN+rVV10": {"on_each_member's_sign": {"agree": 3, "disagree": 0}, "on_each_pair's_order": {"agree": 3, "disagree": 0}, "mean_difference": -3.77, "mean_absolute_difference_as_percent_of_the_mean_size": 4.1, "mean_absolute_difference_in_changes_between_members_as_percent_of_their_mean_size": 6.4}, "PBEsol against r²SCAN+rVV10": {"on_each_member's_sign": {"agree": 3, "disagree": 0}, "on_each_pair's_order": {"agree": 3, "disagree": 0}, "mean_difference": -1.9, "mean_absolute_difference_as_percent_of_the_mean_size": 2.1, "mean_absolute_difference_in_changes_between_members_as_percent_of_their_mean_size": 1.4}, "LDA against r²SCAN+rVV10": {"on_each_member's_sign": {"agree": 3, "disagree": 0}, "on_each_pair's_order": {"agree": 3, "disagree": 0}, "mean_difference": 1.37, "mean_absolute_difference_as_percent_of_the_mean_size": 2.0, "mean_absolute_difference_in_changes_between_members_as_percent_of_their_mean_size": 7.6}, "HSE06 against r²SCAN+rVV10": {"on_each_member's_sign": {"agree": 3, "disagree": 0}, "on_each_pair's_order": {"agree": 3, "disagree": 0}, "mean_difference": -3.27, "mean_absolute_difference_as_percent_of_the_mean_size": 3.6, "mean_absolute_difference_in_changes_between_members_as_percent_of_their_mean_size": 4.7}}}, {"quantity": "the polarisation that reverses by the layered hexagonal structure, in μC/cm²", "methods_and_checks": ["DFT, from structures that the learned potential PET-MAD proposed. Each semilocal functional has its own relaxations, and any other method is a single point on those of r²SCAN+rVV10. A film is a bulk cell, strained from its own composition's stress-free wurtzite phase. The nearest checks against measurements follow, for r²SCAN+rVV10. The polarisation, against the remanent one of AlScN, AlBN, AlYN, AlGdN, GaScN and ZnMgO films: 7% off on 15 values (mark 10%); the changes are 37% off; 6 of 6 go the right way. This met our marks."], "members": [{"member": "n = 0 (Al48N48)", "r²SCAN+rVV10": 149.8, "r²SCAN": 149.4, "PBEsol": 149.0, "LDA": 151.7}, {"member": "n = 4 (Al40Mg4Hf4N48)", "r²SCAN+rVV10": 140.8, "r²SCAN": 140.4, "PBEsol": 140.1, "LDA": 142.4}, {"member": "n = 8 (Al32Mg8Hf8N48)", "r²SCAN+rVV10": 134.1, "r²SCAN": 133.8, "PBEsol": 133.4, "LDA": 135.4}], "agreement": {"margin": 0.3, "all methods": {"on_each_member's_sign": {"agree": 3, "disagree": 0}, "on_each_pair's_order": {"agree": 3, "disagree": 0}}, "r²SCAN against r²SCAN+rVV10": {"on_each_member's_sign": {"agree": 3, "disagree": 0}, "on_each_pair's_order": {"agree": 3, "disagree": 0}, "mean_difference": -0.367, "mean_absolute_difference_as_percent_of_the_mean_size": 0.3, "mean_absolute_difference_in_changes_between_members_as_percent_of_their_mean_size": 0.6}, "PBEsol against r²SCAN+rVV10": {"on_each_member's_sign": {"agree": 3, "disagree": 0}, "on_each_pair's_order": {"agree": 3, "disagree": 0}, "mean_difference": -0.733, "mean_absolute_difference_as_percent_of_the_mean_size": 0.5, "mean_absolute_difference_in_changes_between_members_as_percent_of_their_mean_size": 0.6}, "LDA against r²SCAN+rVV10": {"on_each_member's_sign": {"agree": 3, "disagree": 0}, "on_each_pair's_order": {"agree": 3, "disagree": 0}, "mean_difference": 1.6, "mean_absolute_difference_as_percent_of_the_mean_size": 1.1, "mean_absolute_difference_in_changes_between_members_as_percent_of_their_mean_size": 3.8}}}]}